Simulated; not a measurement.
{"formula": "TiP2O7", "space_group": "P2_1/c", "property": "effective masses", "method": {"name": "r²SCAN without spin–orbit coupling or phonons, as the bare bands' conductivity masses, averaged over each edge's carriers at 300 K", "program": "The DFT code and BoltzTraP2 26.3.1"}, "notes": ["A carrier's mass is the harmonic mean over directions.", "The distance to the next band is the least at one k-point, among the states within 0.1 eV of the edge.", "The remaining notes are on the crystal's structure and ground state.", "In a wide-gap oxide of Ti, V, Nb, Ta, Mo or W, the gap in r²SCAN is typically 0 to 15% below the measured edge of absorption, by our tests."], "caution": "Some of these results are doubtful; see the notes after them.", "values": {"electron_mass_mₑ": 3.3, "electron_masses_by_direction_mₑ": {"along b": 2.0, "at 7° from a": 3.6, "at 7° from the normal to the ab plane": 8.3}, "electron_density_of_states_mass_mₑ": 3.3, "effective_density_of_conduction_states_at_300_K_per_cm3": 1.5e+20, "conduction_bottom_at": "Γ", "distance_to_the_next_conduction_band_eV": 0.0, "hole_mass_mₑ": 3.2, "hole_masses_by_direction_mₑ": {"along a": 2.3, "along b": 2.3, "normal to the ab plane": 14}, "hole_density_of_states_mass_mₑ": 3.6, "effective_density_of_valence_states_at_300_K_per_cm3": 1.7e+20, "valence_top_at": "Γ", "distance_to_the_next_valence_band_eV": 0.0}, "structure": {"cell": {"a": 8.732, "b": 5.174, "c": 13.215, "beta": 116.49}, "sites": [["Ti", "4e", 0.2282, 0.248, 0.465], ["P", "4e", 0.1851, 0.7367, 0.6155], ["P", "4e", 0.3394, 0.7401, 0.8618], ["O", "4e", 0.017, 0.7337, 0.1223], ["O", "4e", 0.2054, 0.032, 0.0779], ["O", "4e", 0.2162, 0.5558, 0.0467], ["O", "4e", 0.2367, 0.5437, 0.3799], ["O", "4e", 0.261, 0.0232, 0.3589], ["O", "4e", 0.3337, 0.7206, 0.2406], ["O", "4e", 0.4739, 0.2431, 0.0556]], "relaxed_in": "r²SCAN", "starting_structure": "a calculated one from the Materials Project"}, "ground_state": {"method": "r²SCAN", "program": "dft", "energy_above_hull_meV_per_atom": 0, "magnetic_order": "none"}, "notes_on_the_results": {"on_the_method": {"known_error": "We have no test on bands as narrow as its electrons' and holes', whose masses depend strongly on the functional, and whose real carriers often hop as small polarons."}}, "run_times": {"this_property": ["r²SCAN single point with band energies, 5 runs (40 atoms, 18 k-points): from 14 s (bands at 33 k-points) to 84 s (bands at 320 k-points) on 16 vCPUs, summing to 4.4 min.", "BoltzTraP2, band interpolation and Boltzmann transport (40 atoms, 19 bands, 315 irreducible k-points): 6 s on 4 vCPUs (Intel Xeon).", "Together these used 71 vCPU-minutes."]}}